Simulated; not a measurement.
{"subject": "A step of wet etching: the Si–O bond of Si(OSiH₃)(OH)₂–OSiH₃, attacked in water by F⁻, with no further water molecules", "context": "The cluster is a free molecule that stands for one site of SiO₂, with no lattice to hold it. The etchant is met in ammonium fluoride and buffered HF. Clusters and etchants are crossed systematically, so this needn't be a workable etch, and one step's rate isn't a film's etch rate.", "cluster_smiles": "O[Si:1](O)(O[SiH3])[O:2][SiH3]", "etchant_smiles": "[F-:3]", "numbered_atoms": "1 is the centre, 2 leaves it, and 3 or an atom like it attacks. Protons on N, O, S and halogens are free to move, so the names are of the starting forms.", "total_charge": -1, "method": {"search": "A learned potential (OrbMol-v2), with a correction for the solvent that we fitted to DFT, searched at random for the complexes, intermediates and saddles, with protons passing directly or by way of the other molecules. It kept only paths on which the named etchant breaks the named bond, though a water may bind the centre too, and which leave the cluster's other bonds whole. So an attack by another of the molecules, on another bond or on a capping group may be faster. Most of that search ran on a quicker network that we taught to copy the potential, which then refined the lowest. All structures are closed shells, so no path by way of radicals, or of the solid's own electrons and holes, was searched.", "structures_and_vibrations": "B3LYP-D4 in PySCF, in a C-PCM continuum of water with SMD's radii (but at least 2 Å for metals), then converged the lowest candidates, followed each saddle downhill to both its ends by relaxations in short steps, and gave the vibrations, by differences of its forces. Its basis is def2-SVP on H to F, and def2-TZVP on heavier atoms without the main groups' f functions, with diffuse functions on N, chalcogens and halogens. Every structure, vibration and energy here is from DFT or beyond. ", "energies": "Final energies are single points by PySCF, in the def2-TZVPD basis with density fitting, in SMD's continuum of water at 25 °C, with SMD18's radii for Br and I and at least 2 Å for each metal. Elements past Kr have def2's scalar-relativistic core potentials, and there is no other relativity, no spin–orbit coupling and no counterpoise correction. The second continuum is C-PCM, with 1.2 times the van der Waals radii (1.32 Å for H, and at least 2.4 Å for metals) and no surface tensions. The values in a vacuum are on the same structures. There most ions with two or more negative charges don't bind their last electrons, which only the basis holds in. CCSD(T) is a composite estimate of its basis limit in a vacuum, with ωB97M-V's solvation energy added: Hartree–Fock in quadruple zeta, MP2's correlation extrapolated from triple and quadruple zeta (both by PySCF), and Psi4's DLPNO-CCSD(T) less its local MP2 in triple zeta, with its normal cut-offs, but for a tight one on pairs and looser ones on triples. The bases are jun-cc-pV(n+d)Z for H, B to F and Al to Cl, cc-pwCVnZ for the d block, and aug-cc-pwCVnZ less its highest diffuse shell for the heavier p block, with core potentials from Cu on. The d block's outer cores and the heavier p block's d shells are correlated, and other cores are frozen. On 14 small reactions of ours, the local approximation was 0.014 eV (0.6% of their mean size) from canonical CCSD(T) on average, and at most 0.04 eV (3%), and bound every complex a little too weakly.", "charges_and_bond_orders": "Charges, Wiberg's bond orders (both in intrinsic atomic orbitals) and frontier levels are ωB97M-V's in SMD. Atoms are numbered by their lines in that point's own structure, and angles are in degrees.", "free_energies": "A free energy adds to each method's energy the zero-point and thermal terms of a rigid rotor and harmonic oscillator, with Grimme's free-rotor entropy for soft modes, at 1 mol/L. Each state is the lowest arrangement that was found for it, with no symmetry number or entropy of conformers, so values are for one bond. Changes of conformer and of hydrogen bonds, the moves of protons away from an intermediate's centre or within the reactants' and products' complexes, and a metal's uptake of water are all taken to be fast.", "barriers_and_rates": "The barrier is the largest rise in free energy along the path, from the separate reactants, their complex, or any intermediate that is reached before that rise's top. B3LYP-D4, with estimated thermal terms, judges which minima off the path are so reached. But where such a minimum seemed deep enough to raise the barrier, and its way in lay within about 30 kJ/mol of that top, ωB97M-V at 25 °C settles it for all methods. Every method's barrier is along the path that is lowest by ωB97M-V, which needn't be its own lowest. Rates are Eyring's, with no tunnelling or recrossing. The continuum is that of pure water at 25 °C at every temperature, which is a rough stand-in for a hot or concentrated bath, and its own entropy is counted in the energy. Bringing molecules together costs a gas's entropy here, so a barrier from the separate reactants probably grows too fast with temperature, by roughly 15 kJ/mol in 100 K, and these rates give no reliable activation energy."}, "known_errors": "These calculations missed their check against measurements, in every method. On 31 measured rates of molecules in water, ωB97M-V's barriers are 13 kJ/mol (17%) off on average, which is over a hundredfold in rate. It orders 49 of 53 clearly different pairs of molecules' rates rightly, but its differences are about as far off as the measured ones are large. Against 19 etch rates of Si, Ge and their compounds, each taken as one site's barrier, it's 27 kJ/mol (30%) off, and orders only 16 of 21 clear pairs rightly, so it doesn't predict selectivities. Its 22 activation energies are 30 kJ/mol (51%) too low on average. No molecule tested an oxidation, fluoride's attack on Si, or any bond of Si or Ge but Si–O, and nothing tested HfO₂, ZrO₂, a low-k film or any III–V compound but AlN. For Si–O bonds, ωB97M-V's barriers are 13 kJ/mol (19%) too high on average for four methylsiloxanes with H₃O⁺ and OH⁻, but 30 (30%) too low against six etch rates of silica. The continuum alone hydrates a small ion too weakly, so with few waters the separate reactants lie too high, by tens of kJ/mol where there are none, and the levels above them are too low. The barrier can still be much higher, with so little water to carry a proton or hydrate the group that leaves. In our own tests, three new searches in place of the one, with an earlier and less thorough way of following them up, moved 102 barriers by 4 kJ/mol (6%) on average, 13 of them by over 10, and by at most 26. Converging and vibrating the structures again in a triple-zeta basis on every atom moved 21 smaller cases' barriers by 1.2 kJ/mol (1.4%) on average, and by at most 4. The forces leave out the grid's response. Adding it, on a finer grid, moved 34 structures' free energies by 0.3 kJ/mol on average (0.4% of a typical barrier), and by at most 3.", "separate_reactants": {"about": "The zero of every level is the cluster alone at 1 mol/L, and the etchant together with its waters at 1 mol/L, each in the continuum.", "cluster": {"centre": "Si2", "centre's_charge": 1.96, "centre's_neighbours": [{"atoms": "Si2–O6", "group": "O(Si), which leaves", "length_ang": 1.619, "bond_order": 0.73, "charge": -1.02, "hydrogen_bonds_accepted": 0}, {"atoms": "Si2–O1", "group": "OH", "length_ang": 1.633, "bond_order": 0.76, "charge": -0.91, "hydrogen_bonds_accepted": 0, "angle_from_the_leaving_atom": 105}, {"atoms": "Si2–O3", "group": "OH", "length_ang": 1.636, "bond_order": 0.75, "charge": -0.91, "hydrogen_bonds_accepted": 0, "angle_from_the_leaving_atom": 112}, {"atoms": "Si2–O4", "group": "O(Si)", "length_ang": 1.619, "bond_order": 0.72, "charge": -1.02, "hydrogen_bonds_accepted": 0, "angle_from_the_leaving_atom": 111}], "highest_filled_eV": -11.099, "lowest_empty_eV": 0.637, "imaginary_modes_counted_as_real_per_cm": ["16i"]}, "etchant_with_its_waters": {"molecules": "F⁻", "highest_filled_eV": -10.196}}, "mechanism": "associative: the centre takes a new group, and the bond breaks afterwards", "lowest_path_found": [{"point": "the reactants' complex", "molecules": "Si₃H₈O₄ + F⁻", "free_energy_at_25_C_kJ_per_mol": {"ωB97M-V": -38.8, "PBE0-D3(BJ)": -44.6, "r²SCAN-D4": -51.0, "LC-ωPBE-D3(BJ)": -37.1, "CCSD(T)": -39.2, "ωB97M-V in C-PCM": -38.3}, "energy_without_thermal_terms_by_ωB97M-V_kJ_per_mol": -60.9, "centre": "Si2", "centre's_charge": 1.93, "centre's_neighbours": [{"atoms": "Si2–O6", "group": "O(Si), which leaves", "length_ang": 1.639, "bond_order": 0.69, "charge": -1.03, "hydrogen_bonds_accepted": 0}, {"atoms": "Si2–O1", "group": "OH", "length_ang": 1.596, "bond_order": 0.87, "charge": -1.01, "hydrogen_bonds_accepted": 0, "angle_from_the_leaving_atom": 110}, {"atoms": "Si2–O3", "group": "OH", "length_ang": 1.645, "bond_order": 0.73, "charge": -0.92, "hydrogen_bonds_accepted": 0, "angle_from_the_leaving_atom": 109}, {"atoms": "Si2–O4", "group": "O(Si)", "length_ang": 1.639, "bond_order": 0.69, "charge": -1.03, "hydrogen_bonds_accepted": 0, "angle_from_the_leaving_atom": 107}]}, {"point": "saddle 1", "what": "Between the two ends of its descents, Si2–F8 forms.", "unstable_mode_per_cm": "121i", "that_mode_mostly_changes": ["Si2–F8"], "free_energy_at_25_C_kJ_per_mol": {"ωB97M-V": -27.0, "PBE0-D3(BJ)": -20.6, "r²SCAN-D4": -33.6, "LC-ωPBE-D3(BJ)": -16.2, "CCSD(T)": -23.1, "ωB97M-V in C-PCM": -25.2}, "energy_without_thermal_terms_by_ωB97M-V_kJ_per_mol": -66.8, "centre": "Si2", "centre's_charge": 1.92, "centre's_neighbours": [{"atoms": "Si2–O6", "group": "O(Si), which leaves", "length_ang": 1.641, "bond_order": 0.7, "charge": -1.02, "hydrogen_bonds_accepted": 0}, {"atoms": "Si2–O1", "group": "OH", "length_ang": 1.648, "bond_order": 0.73, "charge": -0.93, "hydrogen_bonds_accepted": 0, "angle_from_the_leaving_atom": 115}, {"atoms": "Si2–O3", "group": "OH", "length_ang": 1.648, "bond_order": 0.73, "charge": -0.93, "hydrogen_bonds_accepted": 0, "angle_from_the_leaving_atom": 115}, {"atoms": "Si2–O4", "group": "O(Si)", "length_ang": 1.65, "bond_order": 0.67, "charge": -1.03, "hydrogen_bonds_accepted": 0, "angle_from_the_leaving_atom": 103}, {"atoms": "Si2–F8", "group": "F", "length_ang": 2.367, "bond_order": 0.15, "charge": -0.77, "hydrogen_bonds_accepted": 0, "angle_from_the_leaving_atom": 79}]}, {"point": "intermediate 1", "what": "an adduct", "molecules": "Si₃H₈O₄F⁻", "free_energy_at_25_C_kJ_per_mol": {"ωB97M-V": -53.2, "PBE0-D3(BJ)": -47.9, "r²SCAN-D4": -61.1, "LC-ωPBE-D3(BJ)": -43.0, "CCSD(T)": -55.5, "ωB97M-V in C-PCM": -49.3}, "energy_without_thermal_terms_by_ωB97M-V_kJ_per_mol": -95.6, "centre": "Si2", "centre's_charge": 1.9, "centre's_neighbours": [{"atoms": "Si2–O6", "group": "O(Si), which leaves", "length_ang": 1.684, "bond_order": 0.63, "charge": -1.02, "hydrogen_bonds_accepted": 0}, {"atoms": "Si2–O1", "group": "OH", "length_ang": 1.685, "bond_order": 0.69, "charge": -0.93, "hydrogen_bonds_accepted": 0, "angle_from_the_leaving_atom": 119}, {"atoms": "Si2–O3", "group": "OH", "length_ang": 1.684, "bond_order": 0.69, "charge": -0.93, "hydrogen_bonds_accepted": 0, "angle_from_the_leaving_atom": 119}, {"atoms": "Si2–O4", "group": "O(Si)", "length_ang": 1.765, "bond_order": 0.54, "charge": -1.06, "hydrogen_bonds_accepted": 0, "angle_from_the_leaving_atom": 91}, {"atoms": "Si2–F8", "group": "F", "length_ang": 1.733, "bond_order": 0.46, "charge": -0.66, "hydrogen_bonds_accepted": 0, "angle_from_the_leaving_atom": 90}]}, {"point": "saddle 2", "what": "Between the two ends of its descents, Si2–O6 breaks.", "unstable_mode_per_cm": "112i", "that_mode_mostly_changes": ["Si2–O6"], "free_energy_at_25_C_kJ_per_mol": {"ωB97M-V": -10.2, "PBE0-D3(BJ)": -6.9, "r²SCAN-D4": -20.2, "LC-ωPBE-D3(BJ)": 3.2, "CCSD(T)": -11.8, "ωB97M-V in C-PCM": -9.5}, "energy_without_thermal_terms_by_ωB97M-V_kJ_per_mol": -47.7, "centre": "Si2", "centre's_charge": 1.97, "centre's_neighbours": [{"atoms": "Si2–O6", "group": "O(Si), which leaves", "length_ang": 2.449, "bond_order": 0.15, "charge": -1.11, "hydrogen_bonds_accepted": 0}, {"atoms": "Si2–O1", "group": "OH", "length_ang": 1.64, "bond_order": 0.74, "charge": -0.92, "hydrogen_bonds_accepted": 0, "angle_from_the_leaving_atom": 79}, {"atoms": "Si2–O3", "group": "OH", "length_ang": 1.639, "bond_order": 0.75, "charge": -0.93, "hydrogen_bonds_accepted": 0, "angle_from_the_leaving_atom": 75}, {"atoms": "Si2–O4", "group": "O(Si)", "length_ang": 1.628, "bond_order": 0.72, "charge": -1.02, "hydrogen_bonds_accepted": 0, "angle_from_the_leaving_atom": 84}, {"atoms": "Si2–F8", "group": "F", "length_ang": 1.627, "bond_order": 0.58, "charge": -0.61, "hydrogen_bonds_accepted": 0, "angle_from_the_leaving_atom": 174}]}, {"point": "the products' complex", "molecules": "Si₂H₄O₃F⁻ + SiH₄O", "free_energy_at_25_C_kJ_per_mol": {"ωB97M-V": -33.6, "PBE0-D3(BJ)": -36.6, "r²SCAN-D4": -46.6, "LC-ωPBE-D3(BJ)": -25.0, "CCSD(T)": -37.1, "ωB97M-V in C-PCM": -25.8}, "energy_without_thermal_terms_by_ωB97M-V_kJ_per_mol": -63.4, "centre": "Si2", "centre's_charge": 1.93, "centre's_neighbours": [{"atoms": "Si2–O6", "group": "OH(Si), which leaves", "length_ang": 3.602, "bond_order": 0, "charge": -0.97, "hydrogen_bonds_accepted": 0}, {"atoms": "Si2–O1", "group": "OH", "length_ang": 1.653, "bond_order": 0.71, "charge": -0.93, "hydrogen_bonds_accepted": 0}, {"atoms": "Si2–O3", "group": "O", "length_ang": 1.567, "bond_order": 1.05, "charge": -1.13, "hydrogen_bonds_accepted": 1}, {"atoms": "Si2–O4", "group": "O(Si)", "length_ang": 1.638, "bond_order": 0.68, "charge": -1.03, "hydrogen_bonds_accepted": 0}, {"atoms": "Si2–F8", "group": "F", "length_ang": 1.635, "bond_order": 0.58, "charge": -0.61, "hydrogen_bonds_accepted": 0}], "imaginary_modes_counted_as_real_per_cm": ["29i"]}], "barrier": {"at_25_C_kJ_per_mol": {"ωB97M-V": 43.1, "PBE0-D3(BJ)": 41.0, "r²SCAN-D4": 40.9, "LC-ωPBE-D3(BJ)": 46.3, "CCSD(T)": 43.7, "ωB97M-V in C-PCM": 39.8}, "range_over_the_methods_kJ_per_mol": 6.5, "that_range_as_percent_of_ωB97M-V's_barrier": 15, "by_ωB97M-V_it_runs": "from intermediate 1 to saddle 2", "its_parts_by_ωB97M-V_kJ_per_mol": {"energy_in_a_vacuum": 13.5, "the_continuum": 34.4, "zero_point_energy": -4.3, "thermal_enthalpy": -0.4, "minus_T_times_entropy": -0.2}, "the_same_rise_by_the_structures'_B3LYP-D4_kJ_per_mol": 41.6}, "rates": [{"celsius": 25, "barrier_by_ωB97M-V_kJ_per_mol": 43.1, "log10_of_the_rate_per_second_with_1_mol_per_L_of_etchant": {"ωB97M-V": 5.2, "PBE0-D3(BJ)": 5.6, "r²SCAN-D4": 5.6, "LC-ωPBE-D3(BJ)": 4.7, "CCSD(T)": 5.1, "ωB97M-V in C-PCM": 5.8}, "log10_of_the_dilute_rate_constant_from_the_separate_reactants_by_ωB97M-V_L_per_mol_s": "so high that the reactants' meeting would limit it"}, {"celsius": 80, "barrier_by_ωB97M-V_kJ_per_mol": 43.1, "log10_of_the_rate_per_second_with_1_mol_per_L_of_etchant": {"ωB97M-V": 6.5, "PBE0-D3(BJ)": 6.8, "r²SCAN-D4": 6.8, "LC-ωPBE-D3(BJ)": 6.0, "CCSD(T)": 6.4, "ωB97M-V in C-PCM": 7.0}}], "net_reaction": {"about": "That bond's reaction with the neutral reagent, between separate molecules in the continuum with no explicit water, each at 1 mol/L but for water, which is pure. Against eight measured equilibria, ωB97M-V's net reactions are 28 kJ/mol (109%) too favourable for the four in which HF replaces a borate's OH, and 6 (47%) off on average for the rest. Against the NBS tables (Wagman et al., J. Phys. Chem. Ref. Data 11, Suppl. 2, 1982), ωB97M-V in SMD hydrates a lone HF 14 kJ/mol (43%) too weakly, and a water 4 kJ/mol (16%) too strongly, which by itself makes the side with HF too high.", "smiles": "F + O[Si](O)(O[SiH3])O[SiH3] >> O[SiH3] + O[Si](O)(F)O[SiH3]", "free_energy_at_25_C_kJ_per_mol": {"ωB97M-V": -26.8, "PBE0-D3(BJ)": -24.6, "r²SCAN-D4": -29.7, "LC-ωPBE-D3(BJ)": -23.0, "CCSD(T)": -25.6, "ωB97M-V in C-PCM": -24.1}, "energy_without_thermal_terms_by_ωB97M-V_kJ_per_mol": -21.8}, "starts_in_the_search": 12638, "series": ["Si–OSiH₃, with OH or OSiH₃ on the centre, in which what changes is the number of OSiH₃ groups on the centre", "Si(OSiH₃)–OSiH₃, with OH or F on the centre, in which what changes is the number of F groups on the centre", "Si(OSiH₃)(OH)₂–OSiH₃ with each etchant"], "structures_ang": {"the separate cluster": ["O -2.441 0.734 0.450", "Si -0.810 0.674 0.385", "O -0.113 2.071 0.872", "O -0.294 0.429 -1.129", "Si 0.935 0.482 -2.228", "O -0.396 -0.566 1.340", "Si 0.429 -1.984 1.510", "H -2.897 1.464 0.005", "H -0.295 2.407 1.763", "H 0.892 1.777 -2.947", "H 2.237 0.339 -1.533", "H 0.745 -0.633 -3.183", "H 1.373 -1.848 2.644", "H 1.174 -2.278 0.263", "H -0.540 -3.069 1.789"], "the reactants' complex": ["O -1.105 1.720 -0.470", "Si 0.166 0.993 0.165", "O 1.172 2.114 0.828", "O -0.228 -0.081 1.339", "Si -0.288 -1.665 1.773", "O 0.981 0.169 -0.993", "Si 0.777 -0.722 -2.362", "F -2.764 2.829 0.802", "H -1.873 2.236 0.140", "H 1.911 1.800 1.370", "H 0.414 -1.836 3.067", "H -1.703 -2.080 1.922", "H 0.366 -2.503 0.738", "H 1.965 -1.590 -2.527", "H -0.443 -1.559 -2.254", "H 0.651 0.176 -3.536"], "saddle 1": ["O -0.299 -1.983 0.949", "Si 0.053 -0.866 -0.210", "O -0.173 -1.328 -1.776", "O 1.699 -0.794 -0.118", "Si 2.859 0.310 0.237", "O -0.404 0.670 0.139", "Si -1.875 1.424 0.231", "F -2.300 -1.069 -0.370", "H -1.266 -2.109 0.941", "H -1.134 -1.425 -1.909", "H 4.172 -0.373 0.159", "H 2.673 0.854 1.606", "H 2.835 1.434 -0.732", "H -2.597 1.489 -1.059", "H -2.731 0.936 1.335", "H -1.513 2.829 0.577"], "intermediate 1": ["O 1.219 -0.072 2.080", "Si 0.996 0.335 0.460", "O 2.310 0.593 -0.562", "O 0.891 -1.362 -0.013", "Si -0.340 -2.208 -0.660", "O -0.564 0.619 -0.109", "Si -1.545 1.931 -0.146", "F 1.124 1.998 0.933", "H 1.203 -1.031 2.205", "H 2.537 -0.213 -1.047", "H -1.555 -2.225 0.201", "H -0.741 -1.723 -2.009", "H 0.110 -3.619 -0.815", "H -2.822 1.499 -0.770", "H -1.844 2.446 1.215", "H -0.978 3.033 -0.964"], "saddle 2": ["O 2.171 -0.989 -0.393", "Si 1.800 0.602 -0.246", "O 1.364 1.431 -1.590", "O 1.044 1.027 1.131", "Si -0.474 0.950 1.782", "O -0.383 -0.314 -0.872", "Si -1.630 -1.315 -0.861", "F 3.288 1.210 0.004", "H 1.358 -1.473 -0.624", "H 0.482 1.077 -1.838", "H -0.356 1.615 3.105", "H -1.466 1.695 0.976", "H -0.914 -0.444 2.010", "H -2.061 -1.733 -2.237", "H -1.363 -2.596 -0.125", "H -2.860 -0.742 -0.222"], "the products' complex": ["O -1.257 1.506 -2.141", "Si -0.512 1.626 -0.670", "O -1.439 1.614 0.594", "O 0.638 0.459 -0.700", "Si 1.231 -0.798 -1.578", "O -1.148 -0.153 2.398", "Si 0.036 -1.277 2.253", "F 0.350 3.012 -0.751", "H -2.121 1.933 -2.239", "H -1.255 0.560 1.659", "H 1.853 -0.297 -2.829", "H 0.149 -1.751 -1.923", "H 2.257 -1.484 -0.761", "H 1.395 -0.673 2.231", "H -0.062 -2.173 3.434", "H -0.115 -2.103 1.024"]}, "run_times": ["search by a learned potential (OrbMol-v2) plus a model of solvation, 3 runs (11 to 16 atoms): 97 to 904 s each on 16 vCPUs (AMD EPYC, Intel Xeon).", "convergence of saddles, with the descents to their ends, by B3LYP-D4 in C-PCM water, in PySCF, 2 runs (16 atoms): 339 to 417 s each on 8 vCPUs (AMD EPYC, Intel Xeon).", "relaxation of the lowest candidates by B3LYP-D4 in C-PCM water, in PySCF, 4 runs (16 atoms): 35 to 264 s each on 8 vCPUs (AMD EPYC).", "vibrations by B3LYP-D4 in C-PCM water, in PySCF, 6 runs (15 to 16 atoms): 145 to 290 s each on 16 vCPUs (AMD EPYC, Intel Xeon).", "relaxation of the lowest candidates by B3LYP-D4 in C-PCM water, in PySCF, 5 runs (1 to 15 atoms): 10 to 315 s each on 4 vCPUs (AMD EPYC, Intel Xeon).", "search by a learned potential (OrbMol-v2) plus a model of solvation, 2 runs (2 to 6 atoms): 11 to 18 s each on 4 vCPUs (AMD EPYC).", "vibrations by B3LYP-D4 in C-PCM water, in PySCF, 3 runs (2 to 11 atoms): 7 to 245 s each on 4 vCPUs (AMD EPYC).", "def2-TZVPD single points in PySCF, in four functionals in SMD water, and in ωB97M-V also in C-PCM and a vacuum, 10 runs (1 to 16 atoms): 8 to 301 s each on 4 vCPUs (AMD EPYC, Intel Xeon)."]}